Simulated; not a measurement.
{"formula": "ZnTe", "space_group": "F-43m", "property": "an insulator's gap by self-consistent GW, with excitons in the screening", "method": {"name": "QSGW with the vertex, starting from the crystal as relaxed in r²SCAN+rVV10", "program": "VASP 6.6.1; our DFT code", "as_run": ["QSGW with the vertex, by VASP on top of our DFT code's G₀W₀, on the structure that r²SCAN+rVV10 relaxed in our DFT code, without spin–orbit coupling or phonons. Starting from HSE06, the levels and orbitals are iterated in both G and the screening, first plainly and then with the attraction between electrons and holes in the screening."], "by_quantity": ["band gap, least direct gap: QSGW with the vertex"], "in_general": "Quasiparticle self-consistent GW, with a vertex that adds the attraction between electrons and holes to its screening, and so removes most of plain QSGW's excess. A like method missed measured gaps by 0.3 eV on average over 101 crystals (Großmann and colleagues, 2025). Spin–orbit coupling and phonons, which both narrow gaps, are left out. Our DFT code calculates the first step and VASP the further cycles. Our own scripts extrapolate the first step in plane waves and k-points, add the cycles' change, corrected for their coarse mesh, and interpolate onto denser bands."}, "notes": ["QSGW with the vertex, by VASP on top of our DFT code's G₀W₀, on the structure that r²SCAN+rVV10 relaxed in our DFT code, without spin–orbit coupling or phonons. Starting from HSE06, the levels and orbitals are iterated in both G and the screening, first plainly and then with the attraction between electrons and holes in the screening.", "The attraction between electrons and holes makes the electrons screen more strongly, and that is what narrows the gap.", "Spin–orbit coupling on Te can narrow the gap by tenths of an eV or more where its p or d states form a band edge, above all a degenerate one."], "structure": {"cell": {"a": 6.082}, "sites": [["Zn", "4a", 0, 0, 0], ["Te", "4c", 0.25, 0.25, 0.25]], "relaxed_in": "r²SCAN+rVV10", "starting_structure": "a measured one from the Crystallography Open Database"}, "values": {"band_gap_by_QSGW_with_the_vertex_in_eV": 2.81, "least_direct_gap_by_QSGW_with_the_vertex_in_eV": 2.81}, "notes_on_the_results": {"notes": ["Band gap by QSGW with the vertex: 2.81 eV, direct, at Γ.", "Between the two edge states HSE06 gives a gap of 2.32 eV, one step of GW from it gives 2.82, QSGW gives 3.06 and QSGW with the vertex gives 2.81."], "on_the_method": {"caveats": ["The vertex's step is from 16 k-points, with 9 filled bands and 66 empty ones. The numerical error is about ±0.10 eV, its largest part from the first step's extrapolations."], "uncertainty_of_the_calculation": {"band gap": "0.1 eV"}}}, "run_times": {"this_calculation": ["Our DFT code, G₀W₀@HSE06 quasiparticle energies with their ground state, 2 runs (2 atoms, 142 bands, 100 eV screening cutoff): 45 s (128 k-points) and 77 s (4×4×4 k-mesh) on 4 vCPUs (Intel Xeon).", "Our DFT code, G₀W₀@r²SCAN quasiparticle energies with their ground state, 4 runs (2 atoms, 2×2×2 k-mesh): from 2 s (142 bands, 100 eV screening cutoff) to 3.7 min (1,895 bands, 600 eV screening cutoff) on 4 vCPUs (Intel Xeon), summing to 5.3 min."]}}